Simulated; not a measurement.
{"formula": "Li2In2SiSe6", "space_group": "Cc", "property": "point defect", "of": {"defect": "Cr on Li's site", "site": ["Li", "4a", 0, 0.1016, 0]}, "method": {"name": "HSE06 supercell at one k-point, with the atoms held where r²SCAN+rVV10 left them after a search in PBEsol, and corrected for its size", "program": "VASP 6.6.1, with our DFT code for the band gap and the permittivities, and pydefect 0.10.1 for the correction", "known_error": "Twelve levels of V to Ni in five semiconductors, none an oxide or halide, lay 0.2 eV too near the valence band on average and up to 0.75."}, "notes": ["Charges from +3 to −3 were calculated, in a supercell of 66 atoms whose images lie 12.6 Å apart. There, at one mean-value k-point, away from Γ, VASP relaxed 44 defect structures with PBEsol, and then, with r²SCAN+rVV10, the best at each charge that the defect held. A relaxation stops, often at its first step in the second functional, once it is predicted to gain under 4 meV more in the first or 8 meV in the second, and that gain is counted. One that runs out of steps may have up to 50 meV left. The size correction (after Kumagai and Oba) uses a static permittivity of 8.8 to 10.7 by axis. Of two sites it is on the one that is lowest at a charge of +3, by 0.18 eV in PBEsol. Its other charges were started only there, and on another site its levels may differ.", "VASP then ran HSE06 on five of the defect's structures and on the perfect cell, with the atoms held. Those are the states that were stable in r²SCAN or might become so, with any other spin that lay lowest in PBEsol but that neither of the two could hold, and the hybrid hasn't tested any other charge. The valence-band top is the perfect cell's highest level, moved by r²SCAN's step from its k-point to the true top, and the gap of 2.5 eV is HSE06's by our DFT code.", "Where Cr has a partly filled d or f shell, its levels are less sure, since its structures and spins come from semilocal functionals, and a hybrid too can misplace such a shell.", "Only the nearest neighbours are listed, so longer bonds may be left out.", "The remaining notes are on the crystal's structure and ground state.", "The gap in r²SCAN+rVV10 is typically 20 to 30% too narrow, by our tests."], "caution": "Some of these results are doubtful; see the notes after them.", "structure": {"cell": {"a": 12.67, "b": 7.368, "c": 12.614, "beta": 109.92}, "sites": [["Li", "4a", 0, 0.1016, 0], ["Li", "4a", 0.2102, 0.3007, 0.6654], ["In", "4a", 0.0222, 0.4035, 0.3127], ["In", "4a", 0.3441, 0.0674, 0.0095], ["Si", "4a", 0.2749, 0.2328, 0.2516], ["Se", "4a", 0.0178, 0.2544, 0.4978], ["Se", "4a", 0.1979, 0.2638, 0.0627], ["Se", "4a", 0.2044, 0.0191, 0.8029], ["Se", "4a", 0.2305, 0.4795, 0.335], ["Se", "4a", 0.3959, 0.2364, 0.6222], ["Se", "4a", 0.4635, 0.2485, 0.3021]], "relaxed_in": "r²SCAN+rVV10", "starting_structure": "a measured one from the Crystallography Open Database"}, "values": {"host_band_gap_eV": 2.46, "stable_charges": [1, 0], "transition_levels": [{"charges": "+1/0", "above_valence_band_eV": 1.85, "below_conduction_band_eV": 0.6}]}, "ground_state": {"method": "r²SCAN+rVV10", "program": "our DFT code", "energy_above_hull_meV_per_atom": 0, "magnetic_order": "none"}, "notes_on_the_results": {"notes": ["As the Fermi level rises through the gap, the defect's charge goes from +1 to 0. (+1/0) lies 1.85 eV above the valence-band top and 0.60 eV below the conduction-band bottom. No negative state was found to be stable in the gap (though the crossing (0/−1) lies only 0.36 eV inside the conduction band).", "Counting from the valence-band top, the study from r²SCAN+rVV10's energies, in the same gap, has (+2/+1) at 0.25 eV; (+1/0) at 1.71 eV.", "At a charge of +1, with four unpaired electrons and 95% of the atoms' spin on one Cr, it has 5 Se at 2.61 to 2.79 Å, where Li had 4 Se at 2.63 Å, and lies 0.4 Å off the site. At a charge of 0, with five unpaired electrons and 93% of the atoms' spin on one Cr, it has 5 Se at 2.58 to 3.05 Å, where Li had 4 Se at 2.63 Å.", "HSE06 often makes so wide a gap too narrow, by a few tenths of an eV or, in the widest, by over 2 eV, so levels may lie further from one edge or both than is given, and one just inside the true gap may be missed."]}, "run_times": {"this_property": ["Our DFT code, r²SCAN single point (22 atoms, 24 k-points): 23 s on 4 vCPUs (AMD EPYC).", "Our DFT code, r²SCAN single point (22 atoms, 75 k-points): 15 s on 16 vCPUs (AMD EPYC).", "Our DFT code, r²SCAN single point with band energies (22 atoms, 24 k-points, bands at 54 k-points): 36 s on 16 vCPUs (Intel Xeon).", "Our DFT code, r²SCAN single point with band energies (22 atoms, 24 k-points, bands at 5 k-points): 22 s on 4 vCPUs (AMD EPYC).", "Our DFT code, HSE06 single point (22 atoms, 24 k-points): 2.8 min on 32 vCPUs (Intel Xeon).", "Our DFT code, r²SCAN single point with band energies (22 atoms, 32 k-points, bands at 4 k-points): 57 s on 4 vCPUs (Intel Xeon).", "Our DFT code, r²SCAN DFPT Γ-point phonons, permittivity and Born charges with their ground state (22 atoms, 30 k-points, further k-points of its own for the field's response): 7.0 min on 16 vCPUs (Intel Xeon).", "pydefect, finite-size charge corrections, 49 runs: 1 to 4 s each on 4 vCPUs, summing to 1.7 min.", "Its runs, timed or not, include those on the perfect crystal, and the semilocal search for the defect's structures."]}}